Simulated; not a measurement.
{"formula": "TlZnCrCl6", "space_group": "P312", "property": "relaxed structure and formation energy", "method": {"name": "r²SCAN+U+rVV10 (U = 1 eV on Cr)", "program": "our DFT code", "known_error": "On oxides and halides with a U in our tests, it missed measured formation enthalpies by 0.03 eV per atom and volumes by 2% on average. Its competing phases and elements may have used any of our builds. Put on one zero, their energies agreed within 0.13 meV per atom in nine of ten, but about one magnetic run in fifty ended in another state."}, "notes": ["A learned potential took the relaxation's first steps, and DFT finished it. No distortion of lower symmetry was looked for, except any that an order of spins or orbitals brings, so the crystal may be unstable against one.", "The values with spin–orbit coupling rest on a further run, with no atom moved and the spins started along c. All the others leave it out. In our tests on six compounds, our DFT code and VASP differed by 0.01 eV per atom on average in the coupling's effect on the formation energy.", "The hull is built from a list of measured and predicted phases of these elements, in the same method. Most of those were relaxed by a learned potential and then loosely by DFT, which in a few left the potential's cell as it was.", "The energies of the metals with a U, and of O₂, F₂ and Cl₂, each have a shift that is fitted to measured formation enthalpies.", "The formation energy is relative to hcp Tl, hcp Zn, Cr's fitted energy and Cl₂'s fitted energy.", "Our list of phases has no other structure of this formula, so none was compared.", "Its gap is called direct or indirect in the zone of the magnetic cell, which is twice as large as the crystal's primitive cell and folds its bands.", "In our tests on five chlorides and bromides, the gap in r²SCAN with a U was up to 1.5 eV too narrow.", "r²SCAN+U+rVV10 can choose the wrong magnetic order, or give one to a crystal that really has none."], "values": {"formation_energy_eV_per_atom": -1.321, "energy_above_hull_meV_per_atom": 42, "band_gap_eV": 2.49, "gap_is_direct": false, "least_direct_gap_eV": 2.57, "density_g_per_cm3": 3.76, "volume_Å3_per_atom": 26.23, "magnetic_order": "antiferromagnetic", "kind_of_order_is_decided_in_this_method": true, "net_moment_μB_per_formula_unit": 0.0, "formation_energy_with_spin_orbit_eV_per_atom": -1.299, "band_gap_with_spin_orbit_eV": 2.45, "dimensions_of_bonding": 3, "is_polar": false, "nearest_neighbours_Å": {"Cr–Cl": 2.36, "Zn–Cl": 2.45, "Tl–Cl": 3.14}, "neighbours": {"Tl": "6 Cl at 3.14 Å [TlCl₆ octahedron, angles 78 to 104°]", "Zn": "6 Cl at 2.45 Å [ZnCl₆ octahedron, angles 81 to 95°]", "Cr": "6 Cl at 2.36 Å [CrCl₆ octahedron, angles 85 to 95°]", "Cl": "1 Cr at 2.36 Å, 1 Zn at 2.45 Å (Cr–Cl–Zn 97°) and 1 Tl at 3.14 Å"}, "shortest_distances_of_other_pairs_Å": {"Zn–Cr": 3.59}, "lowest_mixture_of_other_formulas": [{"formula": "Tl3Cr2Cl9", "space_group": "P6_3/mmc", "share_of_atoms": 0.518, "formation_energy_eV_per_atom": -1.353, "structure_is_from": "Alexandria"}, {"formula": "ZnCl2", "space_group": "P4_2/nmc", "share_of_atoms": 0.333, "formation_energy_eV_per_atom": -1.349, "structure_is_from": "the Materials Project"}, {"formula": "CrCl3", "space_group": "R-3", "share_of_atoms": 0.148, "formation_energy_eV_per_atom": -1.428, "structure_is_from": "the Materials Project"}], "energy_above_that_mixture_meV_per_atom": 42}, "structure": {"cell": {"a": 6.219, "c": 7.047}, "sites": [["Tl", "1a", 0, 0, 0], ["Zn", "1d", "1/3", "2/3", 0.5], ["Cr", "1f", "2/3", "1/3", 0.5], ["Cl", "6l", 0.3719, 0.0109, 0.3067]], "relaxed_in": "r²SCAN+U+rVV10 (U = 1 eV on Cr)", "before_relaxation": {"source": "a calculated one from the Alexandria database", "space_group": "P312", "cell": {"a": 6.336, "c": 7.173}, "sites": [["Tl", "1a", 0, 0, 0], ["Zn", "1d", "1/3", "2/3", 0.5], ["Cr", "1f", "2/3", "1/3", 0.5], ["Cl", "6l", 0.378, 0.0143, 0.3096]]}}, "notes_on_the_results": {"notes": ["Through its 6 Cl, Tl shares corners with 6 Zn and 6 Cr. Through its 6 Cl, Zn shares edges with 3 Cr, and corners with 6 Tl. Through its 6 Cl, Cr shares edges with 3 Zn, and corners with 6 Tl.", "Occupations of the d shells' natural orbitals, out of 1 for each spin, with U = 1 eV on Cr: Cr, majority 0.98 × 3, 0.37 × 2 and minority 0.25 × 2, 0.08 × 2, 0.07."]}, "run_times": {"relaxation_and_ground_state": ["The learned potential PET-OMat, first guess at the structure, which DFT may not use (9 atoms): 10 s on 4 vCPUs (Intel Xeon).", "Our DFT code, r²SCAN+U+rVV10 single point, 4 runs (spin-polarised): from 5 s (9 atoms, 48 k-points, light settings) to 17 s (18 atoms, 32 k-points, light settings) on 4 vCPUs, summing to 44 s.", "Our DFT code, r²SCAN+U+rVV10 single point, 2 runs (18 atoms, spin-polarised, light settings): 7 s (24 k-points) and 14 s (32 k-points) on 16 vCPUs (Intel Xeon).", "Our DFT code, r²SCAN+U+rVV10 relaxation, 3 runs (spin-polarised): from 11 s (9 atoms, 192 k-points, 2 steps) to 20 s (18 atoms, 96 k-points, 2 steps) on 16 vCPUs (Intel Xeon), summing to 43 s.", "Our DFT code, r²SCAN+U+rVV10 single point (9 atoms, 48 k-points, light settings): 12 s on 4 vCPUs (Intel Xeon).", "Our DFT code, r²SCAN+U+rVV10 single point with band energies, 4 runs (18 atoms, spin-polarised): from 12 s (18 k-points, bands at 14 k-points) to 47 s (96 k-points, bands at 78 k-points) on 16 vCPUs, summing to 2.0 min.", "Our DFT code, r²SCAN+U+rVV10+SOC single point with band energies (18 atoms, 18 k-points, bands at 14 k-points): 34 s on 16 vCPUs (Intel Xeon).", "Together these used 62 vCPU-minutes."]}}